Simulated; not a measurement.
{"formula": "CaMg14Co", "space_group": "Pm", "property": "magnetic ground state among collinear orders", "method": {"name": "r²SCAN", "program": "dft", "known_error": "On metals of V to Ni other than oxides and halides in our tests, it told rightly whether a magnet has a net moment or is an antiferromagnet in 82 of 96, made strong magnets' net moments 14% too large on average, and gave moments to 13 of 22 that have no magnetic order. Its competing phases and elements may have used any of our builds. Put on one zero, their energies agreed within 0.13 meV per atom in nine of ten, but about one magnetic run in fifty ended in another state."}, "notes": ["The moments are spins alone, and a site's is that within a sphere whose radius is about 0.4 of its atom's shortest bond.", "Moments that are too large can reverse the polarisation's sign, as they do in iron.", "r²SCAN puts the magnetic metals Cr, Fe and Co too low in energy beside many of their compounds, so one that has been made can seem unstable, most of all where that element is among its competing phases.", "In our tests r²SCAN made most magnetic metals' net moments too large, a few by over half. A weak moment can be several times too large, and even a large one may not be real."], "caution": "Some of these results are doubtful; see the notes after them.", "structure": {"cell": {"a": 6.235, "b": 10.238, "c": 6.324, "beta": 116.14}, "sites": [["Ca", "1a", 0, 0, 0], ["Mg", "1a", 0.0853, 0, 0.5312], ["Mg", "1a", 0.5432, 0, 0.4636], ["Mg", "1b", 0.0654, 0.5, 0.4758], ["Mg", "1b", 0.0659, 0.5, 0.9694], ["Mg", "1b", 0.5634, 0.5, 0.9643], ["Mg", "1b", 0.5645, 0.5, 0.4528], ["Mg", "2c", 0.2458, 0.2582, 0.2996], ["Mg", "2c", 0.2524, 0.2423, 0.8085], ["Mg", "2c", 0.7284, 0.2611, 0.7682], ["Mg", "2c", 0.7363, 0.2275, 0.2685], ["Co", "1a", 0.4958, 0, 0.9898]], "relaxed_in": "r²SCAN", "starting_structure": "a calculated one from the Alexandria database"}, "values": {"magnetic_order": "ferromagnetic", "kind_of_order_is_decided_in_this_method": false, "net_moment_μB_per_formula_unit": 1.59, "magnetisation_T": 0.051, "site_moments_μB": {"Ca": -0.04, "Co": 1.89}, "spin_polarisation_at_fermi_level_percent": -1, "list_of_orders": [{"order": "parallel spins", "energy_meV_per_magnetic_atom": 0}, {"order": "spins opposed in none of the Co–Co pairs at 6.24 Å, none at 6.32 Å and all at 10.24 Å", "energy_meV_per_magnetic_atom": 3.9}, {"order": "spins opposed in all of the Co–Co pairs at 6.24 Å, none at 6.32 Å and none at 10.24 Å", "energy_meV_per_magnetic_atom": 11.0}, {"order": "spins opposed in all of the Co–Co pairs at 6.24 Å, all at 6.32 Å and none at 10.24 Å", "energy_meV_per_magnetic_atom": 14.1}]}, "ground_state": {"method": "r²SCAN", "program": "dft", "energy_above_hull_meV_per_atom": 98}, "notes_on_the_results": {"notes": ["By their coarse meshes of k-points, the list's energies can be several meV off.", "The polarisation is averaged over about 0.1 eV, and is negative since it favours the minority spin.", "The crystal's relaxation began in space group Amm2 with 16 atoms in the primitive cell, and didn't keep that symmetry.", "The magnetic order is undecided, since the lowest states are too close to rank with confidence. One of them has opposed spins and no net moment, and the values are for another.", "This is the lowest state found from 18 collinear starts. The list's distances and energies, per Co, are from rougher runs with fewer k-points, on one structure close to the final one. The list leaves out further states, from +14.8 up.", "Parallel spins gain 91 meV per Co by a distortion that changes the crystal's symmetry, to which an opposed order led."]}}